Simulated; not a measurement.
{"formula": "K2Mg3SiAs4", "space_group": "C222", "property": "orbital make-up of the electronic states", "method": {"name": "r²SCAN+rVV10, with Löwdin's projections of the states", "program": "our DFT code", "known_error": "In our tests on 61 crystals, our DFT code and VASP agreed within 0.05 eV on a centre and 1 point on a share nine times in ten, but another choice of orbitals often changes a share by 10 to 60% of itself, and typically moves a centre by 0.1 eV, or by 0.3 for an early metal's d and 0.7 for a metal's p."}, "notes": ["Our DFT code projects the states on free atoms' orbitals, made orthogonal by Löwdin's method, and our own script averages over energy, so counts and shares are approximate.", "A shell's centre is the mean energy of the middle 80% of its filled states, over all its element's atoms, and its marks are the means around their 10% and 90% points. Its count includes its share of the bonds, so a formally empty shell has one too.", "Energies are from the valence-band top, and states are counted down to −17 eV. A shell may have gaps between its marks, so its centre is a mean and needn't be a level. Weight in a distant band can pull a mark far out, and the centre too.", "The shares of the highest filled and the lowest empty state are means over any states that are degenerate with them. Those within 0.3 eV can differ, since a flatter band nearby can outweigh that state.", "The remaining notes are on the crystal's structure and ground state.", "The gap in r²SCAN+rVV10 is typically 20 to 30% too narrow, by our tests."], "caution": "Some of these results are doubtful; see the notes after them.", "values": {"filled_shells": {"K 3p": {"electrons_per_atom": 6.0, "centre_eV": -14.39, "lower_mark_eV": -14.4, "upper_mark_eV": -14.3}, "Si 3p": {"electrons_per_atom": 2.6, "centre_eV": null, "lower_mark_eV": null, "upper_mark_eV": -2.2}, "As 4s": {"electrons_per_atom": 1.8, "centre_eV": -10.02, "lower_mark_eV": -11.7, "upper_mark_eV": -4.9}, "As 4p": {"electrons_per_atom": 4.5, "centre_eV": -1.97, "lower_mark_eV": -4.4, "upper_mark_eV": -0.5}}, "shares_within_0.3_eV_of_the_valence_band_top_percent": {"As 4p": 94, "As 4s": 1, "Si 3p": 1, "the rest": 4}, "shares_within_0.3_eV_of_the_conduction_band_bottom_percent": {"As 4p": 32, "As 4s": 4, "Si 3p": 2, "the rest": 63}, "shares_of_the_highest_filled_state_percent": {"As 4p": 95, "As 4s": 2, "Si 3p": 1, "the rest": 2}, "shares_of_the_lowest_empty_state_percent": {"As 4p": 32, "As 4s": 3, "Si 3p": 1, "the rest": 65}}, "structure": {"cell": {"a": 6.022, "b": 14.05, "c": 6.024}, "sites": [["K", "4k", 0.25, 0.25, 0.2589], ["Mg", "2a", 0, 0, 0], ["Mg", "2b", 0, 0.5, 0], ["Mg", "2c", 0.5, 0, 0.5], ["Si", "2d", 0, 0, 0.5], ["As", "8l", 0.2265, 0.1055, 0.7269]], "relaxed_in": "r²SCAN+rVV10", "starting_structure": "a calculated one, made by putting other elements into a structure from the Materials Project or the Crystallography Open Database and relaxing it with the learned potential PET-OMat"}, "ground_state": {"method": "r²SCAN+rVV10", "program": "our DFT code", "energy_above_hull_meV_per_atom": 10, "magnetic_order": "none"}, "notes_on_the_results": {"notes": ["Part of Si 3p lies far down, among the s bands, which pull its lower mark down to −10.4 eV, and can pull its centre too, which comes out at −5.03 eV, so neither is given as a value.", "The highest energy at which K 3p holds most of the states is −14.27 eV, and the next band begins 2.05 eV above that.", "The rest of the states lies in shells that aren't named, such as most elements' outer s, or in no orbital, as between the atoms. At the conduction-band bottom it is so large that the named shells are a poor description. Most metals' empty p shells aren't projected on, so their neighbours' counts and shares take in part of that weight."]}, "run_times": {"this_property": ["Our DFT code, r²SCAN+rVV10 single point with density of states (10 atoms, 100 k-points, 900-point k-mesh for the density of states): 32 s on 16 vCPUs (Intel Xeon)."]}}